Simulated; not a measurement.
{"formula": "FeRh2Ir", "space_group": "I4/mmm", "property": "magnetocrystalline anisotropy and orbital moments", "method": {"name": "r²SCAN with spin–orbit coupling, in the projected form, by second variation, summed by tetrahedra", "program": "dft", "known_error": "On 20 ferromagnetic metals in our tests, given their measured structures and orders, it had the measured easy direction for 16 and the anisotropy constant within a factor of two for 10, but another order can reverse its sign. r²SCAN has no unique form for spins that can tilt. On 60 random magnets with small cells, in the DFT code but with smearing, older PAW data and coarser k-meshes, the spin–orbit part in its multicollinear form, which we trust less, differed from the projected form's by a median of 21%, and had the other sign for 6. In the projected form, second variation came within 10% of self-consistent runs for 56 of the 58 of those that had both."}, "notes": ["These values belong to the calculated collinear order, which may well not be the real one, and another order would have others.", "The anisotropy is for 0 K, and includes the dipolar energy. We haven't tested the orbital moments against measurements.", "The remaining notes are on the crystal's structure and ground state.", "r²SCAN puts the magnetic metals Cr, Fe and Co too low in energy beside many of their compounds, so one that has been made can seem unstable, most of all where that element is among its competing phases.", "r²SCAN can give a metal moments that are too large, or that the real one lacks, and can choose the wrong order."], "caution": "Some of these results are doubtful; see the notes after them.", "values": {"anisotropy_constant_MJ_per_m3": 0.0004, "anisotropy_energy_meV_per_magnetic_atom": 0.0001, "hard_axis": "[0 −0.43 1]", "direction_is_clear_of_the_k_point_error": false, "orbital_moments_μB": {"spins along a": {"Fe": 0.081, "Rh": 0.011, "Ir": -0.025}, "spins along [0 1 0.11]": {"Fe": 0.08, "Rh": 0.018, "Ir": -0.014}}}, "structure": {"cell": {"a": 3.779, "c": 7.585}, "sites": [["Fe", "2a", 0, 0, 0], ["Rh", "4d", 0, 0.5, 0.25], ["Ir", "2b", 0, 0, 0.5]], "relaxed_in": "r²SCAN", "starting_structure": "a calculated one from the Alexandria database"}, "ground_state": {"method": "r²SCAN", "program": "dft", "energy_above_hull_meV_per_atom": 20, "magnetic_order": "antiferromagnetic"}, "notes_on_the_results": {"notes": ["In the calculated order, spins are opposed in 1/4 of the Fe–Fe pairs at 3.78 Å and in 1/4 at 4.64 Å. The real crystal's pattern can be another.", "Spin–orbit coupling is added to the collinear state by second variation. In r²SCAN the spin moments within atomic spheres are Fe ±3.30; Rh ±0.22 and ±0.09; Ir ±0.23 and 0.00 μB.", "The easiest direction comes out as a. Spins along [0 1 0.11] cost 0.000 meV per magnetic atom more, and along [0 −0.43 1], the hardest, 0.917. The barrier between the first two is K = 0.000 MJ/m³, to within about 0.044 from the k-points and how they are summed. K is too near its error, so which direction is easier isn't settled. The order has less symmetry than the crystal, and this is for the domain whose spins are reversed by the shortest step along [1 3 −1] and kept by that along [311].", "In meV per magnetic atom, the energy along [0 1 0.11] less that along a is made of −0.073 from spin–orbit coupling in second variation with smearing, +0.021 from removing the smearing and +0.052 from the dipolar fields between the atoms (without a sample's shape). Half the change in each element's spin–orbit energy is Fe −0.070, Rh +0.237, Ir −0.438. That splits what two elements cause together equally between them, and would add up to the first part if second order were exact. Here the shares add up to −0.272, which is far from it, so they are at best a rough guide to which element causes the anisotropy.", "Orbital moments are means over a site's atoms, projected on orthogonalised (Löwdin) atomic orbitals, in second variation, and positive where parallel to the atom's spin.", "The elements' parts add up to far more than the first part, as second order isn't enough, so second variation may be far off a self-consistent result.", "The dipolar part is summed over the spin density of the run without spin–orbit coupling. It leaves out each atom's field on itself, taking an atom to be all the points that lie nearest to it.", "In its projected form, r²SCAN sees the spin density only along the direction that is being tested, so a tilt of the spins away from that direction has no exchange field.", "The finest k-mesh has 6,075 points. The directions' energies are summed on it by tetrahedra, which have no smearing but converge more slowly with the k-mesh. The density, the spin and orbital moments and the elements' shares have a Gaussian smearing of 0.1 eV. The PAW data and the cutoff, of 627 eV, are the defaults of the DFT code.", "The remaining notes are on the crystal's structure and ground state.", "A non-collinear magnetic order, of which none was calculated, is likely to be lower.", "In its magnetic order, a distortion shifts atoms by up to 0.01 Å, which is averaged out in the structure that is given."]}, "run_times": {"this_property": ["r²SCAN single point (16 atoms, 225 k-points, spin-polarised): 63 s on 8 vCPUs (Intel Xeon).", "NumPy and SciPy, dipolar sum over the spin density: 8 s on 8 vCPUs (Intel Xeon).", "r²SCAN single point with force-theorem magnetic anisotropy, continued from the converged state, 2 runs (16 atoms, 225 k-points, spin-polarised): 15 min (1,800-point k-mesh for the non-self-consistent bands) and 32 min (6,075-point k-mesh for the non-self-consistent bands) on 8 vCPUs (Intel Xeon).", "Together these used 6.4 vCPU-hours."]}}